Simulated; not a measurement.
{"formula": "Nb5Ge0.75Ga2.25", "space_group": "I4/mcm", "property": "random alloy", "of": {"alloy": "Nb5(Ge1-xGax)3", "x": 0.75}, "method": {"name": "r²SCAN on a special quasirandom cell of 64 atoms, at 0 K and without the entropy of mixing", "program": "The DFT code, and icet 4.0 for the arrangement", "known_error": "We have no test on such alloys, and in our tests on eight alloys of two metals, the mixing energy missed the measured or fitted one by 17 meV per atom on average, and by 48 in Cu–Au."}, "notes": ["Neither end member was found to have moments, and the cell was calculated without spin.", "The distances are means over each shared site's 10 nearest atoms.", "Ge is spread evenly over 2 kinds of site, though real atoms may prefer one.", "The formation energy is relative to bcc Nb, α-Ga and diamond Ge."], "structure": {"cell": {"a": 10.282, "c": 5.077}, "sites": [["Nb", "4b", 0, 0.5, 0.25], ["Nb", "16k", 0.0758, 0.2212, 0], [{"Ge": 0.25, "Ga": 0.75}, "4a", 0, 0, 0.25], [{"Ge": 0.25, "Ga": 0.75}, "8h", 0.1652, 0.6652, 0]], "relaxed_in": "r²SCAN", "starting_structure": "one between the relaxed Nb5Ge3 and Nb5Ga3, both begun in the structure of Nb5Ge3, which is a calculated one from the Materials Project"}, "values": {"mixing_energy_meV_per_atom": -5.1, "interaction_parameter_eV_per_shared_site": -0.072, "formation_energy_eV_per_atom": -0.449, "density_g_per_cm3": 8.36, "volume_Å3_per_atom": 16.77, "volume_above_vegards_law_percent": 0.0, "mean_nearest_neighbour_distances_Å": {"Nb–Ge": 2.78, "Nb–Ga": 2.79, "Ge–Ga": 2.56, "Ga–Ga": 2.52}}, "ground_state": {"method": "r²SCAN", "program": "dft", "energy_above_hull_meV_per_atom": 14}, "notes_on_the_results": {"notes": ["Among measured and predicted phases the hull is of Nb5Ga2Ge (I4/mcm), Nb3Ga2 (P4/mbm) and Nb, and lies 19 meV per atom below the end members in this structure, from which the mixing energy is taken.", "The mixing energy takes the end members on the cell's own k-points, and would be −4.7 meV per atom with them on their usual meshes. In our tests on small cells of metals, the k-points left errors of up to 4 meV per atom in the mixing energy.", "The structure is the supercell's average, in Nb5Ge3's symmetry, and the atoms lie up to 0.03 Å from its sites. A learned potential took the relaxation's first steps, and DFT finished it."]}, "run_times": {"this_property": ["r²SCAN single point, 5 runs (16 atoms): from 18 s (45 k-points, spin-polarised) to 44 s (160 k-points, spin-polarised, light settings) on 4 vCPUs (AMD EPYC), summing to 2.3 min.", "r²SCAN relaxation (16 atoms, 160 k-points, 5 steps): 7 s on 16 vCPUs (AMD EPYC).", "r²SCAN single point with band energies (16 atoms, 160 k-points, bands at 129 k-points): 16 s on 16 vCPUs (AMD EPYC).", "The learned potential PET-MAD, first guess at the structure, which DFT may not use (16 atoms): 10 s on 4 vCPUs (Intel Xeon).", "r²SCAN single point, 7 runs (16 atoms): from 14 s (160 k-points, light settings) to 1.8 min (400 k-points) on 4 vCPUs (Intel Xeon), summing to 4.2 min.", "r²SCAN single point, 7 runs: from 12 s (16 atoms, 160 k-points, spin-polarised, light settings) to 5.3 min (64 atoms, 100 k-points) on 16 vCPUs, summing to 7.4 min.", "r²SCAN relaxation, 2 runs: 15 s (16 atoms, 160 k-points, 6 steps) and 2.1 min (64 atoms, 48 k-points, 5 steps) on 16 vCPUs.", "r²SCAN single point with band energies (16 atoms, 160 k-points, bands at 129 k-points): 30 s on 16 vCPUs (Intel Xeon).", "The learned potential PET-MAD, relaxations of the shaken end members, with the choice of their supercell (64 atoms): 35 s on 4 vCPUs (Intel Xeon).", "icet and the learned potential PET-MAD, search for a special quasirandom structure, and its relaxation to start DFT from (64 atoms): 35 s on 4 vCPUs (AMD EPYC).", "Together these used 3.3 vCPU-hours.", "Its runs, timed or not, include those on its pure end members."]}}